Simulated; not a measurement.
{"formula": "Y2Co17H3", "space_group": "R-3m", "property": "relaxed structure and formation energy", "method": {"name": "r²SCAN", "program": "dft", "known_error": "On magnetic metals in our tests, it missed measured formation enthalpies by 0.08 eV per atom and volumes by 2% on average. Its competing phases and elements may have used any of our builds. Put on one zero, their energies agreed within 0.13 meV per atom in nine of ten, but about one magnetic run in fifty ended in another state."}, "notes": ["A learned potential took the relaxation's first steps, and DFT finished it. No distortion of lower symmetry was looked for, except any that an order of spins or orbitals brings, so the crystal may be unstable against one.", "The hull is built from a list of measured and predicted phases of these elements, in the same method. Most of those were relaxed by a learned potential and then loosely by DFT, which in a few left the potential's cell as it was.", "In our tests the cohesive energies of 22 transition metals missed by 0.4 eV per atom on average, and a compound carries its elements' errors in proportion.", "The states at the Fermi level are averaged over about 0.1 eV.", "A label such as Co1 counts that element's sites, in the structure's order.", "Our list of phases has no other structure of this formula, so none was compared.", "r²SCAN can give a metal moments that are too large, or that the real one lacks, and can choose the wrong order.", "r²SCAN puts the magnetic metals Cr, Fe and Co too low in energy beside many of their compounds, so this crystal's energy above the hull may be too high."], "values": {"formation_energy_eV_per_atom": -0.09, "energy_above_hull_meV_per_atom": 90, "cohesive_energy_eV_per_atom": 4.44, "band_gap_eV": 0.0, "states_at_fermi_level_per_eV_per_atom": 0.77, "unenhanced_sommerfeld_coefficient_mJ_per_K2_per_mol_of_atoms": 1.81, "density_g_per_cm3": 8.11, "volume_Å3_per_atom": 11.0, "magnetic_order": "ferromagnetic", "kind_of_order_is_decided_in_this_method": true, "net_moment_μB_per_formula_unit": 27.51, "dimensions_of_bonding": 3, "is_polar": false, "nearest_neighbours_Å": {"Co–H": 1.82, "Co–Co": 2.31, "Y–H": 2.41}, "neighbours": {"Y": "3 H at 2.41 Å and 19 Co at 2.96 to 3.24 Å", "Co1": "13 Co at 2.31 to 2.62 Å and 1 Y at 3.03 Å", "Co2": "10 Co (4 at 2.36, 4 at 2.39 and 2 at 2.55 Å) and 2 Y at 3.24 Å", "Co3": "1 H at 1.82 Å, 10 Co at 2.35 to 2.62 Å and 2 Y at 3.02 Å", "Co4": "1 H at 1.82 Å, 9 Co at 2.39 to 2.59 Å and 3 Y (1 at 2.96, 1 at 3.08 and 1 at 3.19 Å)", "H": "4 Co at 1.82 Å and 2 Y at 2.41 Å [HCo₄Y₂ octahedron]"}, "shortest_distances_of_other_pairs_Å": {"Y–Y": 3.72}, "lowest_mixture_of_other_formulas": [{"formula": "Co", "share_of_atoms": 0.523}, {"formula": "YCo11", "space_group": "I4_1/amd", "share_of_atoms": 0.273, "formation_energy_eV_per_atom": -0.06, "structure_is_from": "our own calculations"}, {"formula": "YH2", "space_group": "Fm-3m", "share_of_atoms": 0.204, "formation_energy_eV_per_atom": -0.799, "structure_is_from": "the Materials Project"}], "energy_above_that_mixture_meV_per_atom": 90}, "structure": {"cell": {"a": 8.334, "c": 12.073}, "sites": [["Y", "6c", 0, 0, 0.3461], ["Co", "6c", 0, 0, 0.0955], ["Co", "9d", 0.5, 0, 0.5], ["Co", "18f", 0.2818, 0, 0], ["Co", "18h", 0.1639, 0.8361, 0.1824], ["H", "9e", 0.5, 0, 0]], "relaxed_in": "r²SCAN", "before_relaxation": {"source": "a calculated one from the Materials Project", "space_group": "R-3m", "cell": {"a": 8.387, "c": 12.083}, "sites": [["Y", "6c", 0, 0, 0.3438], ["Co", "6c", 0, 0, 0.0961], ["Co", "9d", 0.5, 0, 0.5], ["Co", "18f", 0.2841, 0, 0], ["Co", "18h", 0.164, 0.836, 0.1815], ["H", "9e", 0.5, 0, 0]]}}, "notes_on_the_results": {"notes": ["Through its 3 H, Y shares corners with 3 Y (Y–H–Y 180°). That count leaves out Co.", "The formation energy is relative to hcp Y (ferromagnetic in r²SCAN, unlike the real metal; the moments lower that metal by about 40 meV per Y atom), ferromagnetic fcc Co (lower in r²SCAN than its usual form) and H₂ molecules.", "The relaxed crystal is itself among the listed phases, one from the Materials Project, and the Materials Project or the COD lists a sample in its space group."]}, "run_times": {"relaxation_and_ground_state": ["The learned potential PET-OMat, first guess at the structure, which DFT may not use (22 atoms): 9 s on 4 vCPUs (AMD EPYC).", "r²SCAN single point, 2 runs (22 atoms): 18 s (50 k-points, spin-polarised) and 21 s (200 k-points, light settings) on 4 vCPUs (AMD EPYC).", "r²SCAN single point, 15 runs (spin-polarised): from 16 s (22 atoms, 200 k-points, light settings) to 2.0 min (44 atoms, 100 k-points, light settings) on 16 vCPUs (AMD EPYC), summing to 8.6 min.", "r²SCAN relaxation, 3 runs (22 atoms, spin-polarised): from 27 s (175 k-points, 6 steps) to 53 s (400 k-points, 5 steps) on 16 vCPUs (AMD EPYC), summing to 2.0 min.", "r²SCAN single point with band energies (22 atoms, 400 k-points, bands at 110 k-points, spin-polarised): 56 s on 16 vCPUs (AMD EPYC).", "Together these used 3.1 vCPU-hours."]}}